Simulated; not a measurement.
{"material": "amorphous Zn₅₀Hf₂₅Mg₂₅ oxide", "nominal_atomic_percent": {"Hf": 11.11, "Mg": 11.11, "O": 55.56, "Zn": 22.22}, "how_its_cells_were_made": "The learned potential PET-MAD-S 1.6 cooled 6 melts of about 99 atoms (starting temperature 3700 to 4200 K) at 82 to 270 K/ps, with its pressure corrected to DFT's, to 45% of their starting temperature, and then to 300 K in a few ps. VASP, in r²SCAN+rVV10 without spin, then relaxed each glass's atoms and volume at 0 K. Springs kept the hot anions from pairing. So fast a quench leaves more disorder than a real glass has, and the composition may really crystallise or unmix.", "cell": "Number 2 of 6. One cell's values scatter about the glass's.", "atoms_in_the_cell": {"Hf": 11, "Mg": 11, "O": 55, "Zn": 22}, "structure": {"method": "A learned potential's quench, last relaxed in r²SCAN+rVV10 by our DFT code.", "cubic_cell_side_angstrom": 10.636, "positions_angstrom": {"Hf": [[5.81, 2.96, 0.81], [2.33, 0.1, 8.32], [7.72, 6.69, 1.93], [2.39, 8.12, 0.06], [10.23, 7.43, 4.59], [8.54, 1.73, 6.13], [7.73, 8.87, 6.94], [3.72, 2.9, 7.36], [3.9, 2.4, 3.45], [4.89, 9.12, 2.18], [2.23, 5.56, 5.16]], "Mg": [[7.24, 3.29, 3.54], [4.15, 5.62, 9.98], [0.81, 2.77, 6.16], [9.77, 6.63, 10.28], [1.09, 3.6, 3.01], [4.7, 8.58, 5.9], [5.91, 0.49, 7.94], [7.04, 5.94, 9.68], [9.65, 6.17, 7.36], [2.05, 0.57, 1.57], [10.55, 8.95, 2.05]], "O": [[3.26, 3.95, 9.24], [5.69, 7.21, 2.26], [7.89, 7.47, 0.03], [5.17, 4.25, 7.08], [3.65, 9.25, 7.63], [0.04, 5.49, 8.93], [3.91, 2.11, 1.07], [4.31, 9.32, 0.02], [0.81, 6.82, 6.21], [6.8, 9.66, 1.65], [1.83, 1.22, 10.21], [3.57, 6.86, 6.04], [7.73, 3.6, 5.43], [2.32, 4.27, 6.77], [1.35, 9.44, 9.66], [7.44, 5.29, 3.35], [8.1, 5.11, 8.29], [4.3, 2.11, 5.4], [9.11, 10.43, 9.92], [1.41, 6.69, 3.56], [8.83, 10.61, 7.11], [0.58, 7.51, 0.77], [10.36, 1.33, 5.14], [0.7, 4.23, 4.82], [9.79, 2.97, 7.12], [8.71, 5.32, 0.8], [9.24, 7.61, 2.78], [7.49, 2.43, 1.73], [2.01, 1.67, 7.17], [2.62, 6.91, 9.06], [7.49, 1.27, 4.31], [2.67, 9.31, 1.85], [6.24, 1.42, 10.19], [5.81, 4.78, 0.13], [0.99, 9.64, 7.17], [4.16, 1.18, 8.49], [7.16, 1.97, 7.67], [9.0, 8.77, 5.36], [3.33, 6.42, 1.03], [2.01, 1.86, 3.09], [0.06, 0.23, 1.75], [6.67, 9.49, 8.71], [4.97, 0.6, 3.01], [0.6, 9.2, 4.0], [9.75, 3.15, 3.03], [5.4, 6.69, 8.92], [3.16, 4.49, 3.65], [5.37, 3.62, 2.75], [9.06, 6.04, 5.47], [9.45, 2.55, 10.18], [6.04, 10.06, 6.24], [4.2, 8.82, 4.04], [6.4, 7.35, 6.18], [9.07, 7.89, 8.13], [1.18, 4.16, 1.17]], "Zn": [[4.99, 8.53, 8.95], [5.68, 0.66, 4.88], [1.5, 5.95, 1.7], [2.13, 7.87, 7.32], [7.04, 3.93, 7.27], [7.22, 0.65, 2.48], [7.57, 9.35, 10.46], [10.14, 9.48, 8.53], [9.59, 3.86, 8.82], [2.37, 8.59, 3.71], [10.53, 0.95, 10.56], [8.05, 1.4, 9.39], [10.55, 10.13, 5.66], [9.24, 3.54, 1.21], [9.43, 4.29, 4.69], [4.54, 5.56, 2.44], [4.47, 0.64, 10.42], [1.82, 5.14, 8.54], [10.37, 1.29, 3.26], [7.16, 6.07, 5.03], [5.03, 6.14, 7.12], [2.32, 3.08, 0.07]]}}, "density": {"method": "The volume that VASP's r²SCAN+rVV10 gave after the learned potential's quench.", "known_error": "It was 4% from the measured density (root mean square) in 45 oxide glasses and dense films.", "g_per_cm3": 6.28}, "thermal_conductivity": {"method": "Calculated by the harmonic theory of Allen and Feldman, in r²SCAN+rVV10 without spin, by our plane-wave PAW DFT code. That relaxed the cell's atoms again at its volume, to 0.003 eV/Å, and found its force constants by perturbation theory, at 500 eV and Γ. They were interpolated to 4×4×4 wavevectors, with the long-ranged forces of the Born charges. A mode's diffusivity sums its couplings to the others by the heat flux, and we gave that sum's delta function a Gaussian's standard deviation of 1.1 meV, which is four spacings of the lower half of the modes. The modes have Bose–Einstein statistics, and the structure is frozen at every temperature. Anharmonicity, the long free paths of sound waves, any electrons' heat and a film's interfaces are left out.", "known_error": "It usually reads low, and it failed its check on films. For about 55 bulk oxide glasses at room temperature, it gave a median 0.8 of the measured value, and 0.65 to 1.1 for eight in ten. About a quarter of those were measured as diffusivities, which we multiplied by our own heat capacities. For 19 oxide and nitride films the median was 0.8 too, but that range was 0.5 to 1.6, and it predicted the changes between one laboratory's films no better than assuming none. In–Zn and In–Ga–Zn oxides read 0.45 to 0.75, and no oxide of Hf or Zr could be checked. Other temperatures are nearly unchecked, and the cold values can be much lower still, as Si₃N₄'s was at 100 K.", "cautions": ["Some of these results are doubtful; see the notes after them."], "at_300_k_w_per_m_k": 0.814, "along_x_y_and_z_at_300_k_w_per_m_k": [0.81, 0.821, 0.812], "by_temperature_w_per_m_k": {"100 K": 0.426, "150 K": 0.576, "200 K": 0.685, "250 K": 0.761, "300 K": 0.814, "400 K": 0.879, "500 K": 0.914, "600 K": 0.935}, "notes_on_the_results": {"cautions": ["In this cell, the Bragg reflections are near or over our limit for a glass, so there may be some crystalline order."]}}, "dielectric_response": {"method": "Perturbation theory in r²SCAN+rVV10 by our DFT code, on a shifted 2×2×2 mesh, with the ions' part from the harmonic modes at Γ. One soft mode can dominate that part in a cell.", "known_error": "These weren't themselves checked against measurements. In 356 oxide cells both constants were a median 2% above those of a method in VASP, whose static constant erred by about 25% against measured oxides. That one was 1.6 to 1.8 times too high for five of nine films with much La or Zr, and only 0.4 to 0.6 of the four highest measured constants, those of Nb₂O₅, SrTa₂O₆, LaLuO₃ and a bismuth borate.", "electronic_dielectric_constant": 3.84, "static_dielectric_constant": 15.3, "mean_born_charges_e": {"Hf": 4.74, "Mg": 2.06, "O": -2.19, "Zn": 2.08}}, "notes_on_the_results": {"remarks": ["1 of the 6 melts showed Bragg peaks at first, and ended amorphous only when cooled again, faster."]}, "run_times": ["r²SCAN+rVV10 relaxation, perturbation theory with a field and Allen–Feldman sums in our DFT code (99 atoms): 626 s on 16 vCPUs (AMD EPYC)."]}